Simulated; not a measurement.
{"formula": "Ba4Au3Ga", "space_group": "Pmm2", "property": "electric field gradients and quadrupole couplings", "method": {"name": "r²SCAN", "program": "dft", "known_error": "These runs use's own PAW data, which differ from the ground state's."}, "notes": ["The gradients are for atoms at rest. Vzz is the tensor's principal value of largest size. A coupling is the size of eQVzz/h, for the isotope's tabulated quadrupole moment Q (Stone, IAEA, INDC(NDS)-0833, 2021). A site's number counts its element's sites in the structure's order.", "Spin–orbit coupling is left out, which can move the gradients at and beside Au. In our tests it moved some heavy elements' by next to nothing, and Bi's in Bi₂Se₃ by over half."], "caution": "Some of these results are doubtful; see the notes after them.", "structure": {"cell": {"a": 4.603, "b": 4.892, "c": 12.148}, "sites": [["Ba", "1a", 0, 0, 0], ["Ba", "1b", 0, 0.5, 0.2844], ["Ba", "1c", 0.5, 0, 0.5059], ["Ba", "1d", 0.5, 0.5, 0.7765], ["Au", "1a", 0, 0, 0.7148], ["Au", "1b", 0, 0.5, 0.5659], ["Au", "1c", 0.5, 0, 0.1977], ["Ga", "1d", 0.5, 0.5, 0.0839]], "relaxed_in": "r²SCAN", "starting_structure": "a calculated one from the Alexandria database"}, "values": {"sites": {"Ba1": {"Vzz_1e21_V_per_m2": 3.61, "asymmetry": 0.03, "isotope": "137Ba", "quadrupole_coupling_size_MHz": 20.6, "highest_NQR_line_MHz": 10.3}, "Ba2": {"Vzz_1e21_V_per_m2": -4.73, "asymmetry": 0.35, "isotope": "137Ba", "quadrupole_coupling_size_MHz": 27.0, "highest_NQR_line_MHz": 13.8}, "Ba3": {"Vzz_1e21_V_per_m2": 3.64, "asymmetry": 0.74, "isotope": "137Ba", "quadrupole_coupling_size_MHz": 20.8, "highest_NQR_line_MHz": 11.3}, "Ba4": {"Vzz_1e21_V_per_m2": 3.23, "asymmetry": 0.52, "isotope": "137Ba", "quadrupole_coupling_size_MHz": 18.4, "highest_NQR_line_MHz": 9.62}, "Au1": {"Vzz_1e21_V_per_m2": -9.23, "asymmetry": 0.62, "Vzz_axis": "along b", "isotope": "197Au", "quadrupole_coupling_size_MHz": 122, "highest_NQR_line_MHz": 64.8}, "Au2": {"Vzz_1e21_V_per_m2": 9.2, "asymmetry": 0.92, "Vzz_axis": "along a", "isotope": "197Au", "quadrupole_coupling_size_MHz": 122, "highest_NQR_line_MHz": 68.9}, "Au3": {"Vzz_1e21_V_per_m2": -34.2, "asymmetry": 0.91, "Vzz_axis": "along b", "isotope": "197Au", "quadrupole_coupling_size_MHz": 452, "highest_NQR_line_MHz": 256}, "Ga": {"Vzz_1e21_V_per_m2": 4.07, "asymmetry": 0.66, "isotope": "69Ga", "quadrupole_coupling_size_MHz": 16.8, "highest_NQR_line_MHz": 9.0}}}, "ground_state": {"method": "r²SCAN", "program": "dft", "energy_above_hull_meV_per_atom": 39, "magnetic_order": "none"}, "notes_on_the_results": {"notes": ["By Löwdin's projections in the DFT code, Au1's d orbitals hold 9.72 electrons, and dxy + dx²−y² − (dxz + dyz)/2 − dz² is 0.00, with z along the axis of Vzz; Au2's d orbitals hold 9.72 electrons, and dxy + dx²−y² − (dxz + dyz)/2 − dz² is 0.00, with z along the axis of Vzz; Au3's d orbitals hold 9.65 electrons, and dxy + dx²−y² − (dxz + dyz)/2 − dz² is +0.04, with z along the axis of Vzz. These counts move charge from anions to cations, so they compare only between sites with like neighbours, and to about 0.03 electron. A positive imbalance makes Vzz more positive, but uneven p orbitals, which aren't counted, often outweigh it.", "The gradient at Au1, Au2 and Au3 is less sure than the known error says. Those of linear gold(I) were 11 to 38% too small, and those of square-planar gold(III) up to 1.9 mm/s off, most of all where the measured one is near zero.", "At Ba1, Ba2, Ba3, Ba4 and Ga, a coarser mesh of k-points may change the gradient by up to a quarter, or by 0.04 × 10²¹ V/m² where it is small.", "Where the asymmetry is near 1, Vzz's sign and axis say little."]}, "run_times": {"this_property": ["r²SCAN single point with electric field gradients (8 atoms, 1,430 k-points): 2.0 min on 4 vCPUs (Intel Xeon).", "r²SCAN single point with electric field gradients on a coarser k-mesh as a check (8 atoms, 704 k-points): 90 s on 4 vCPUs (Intel Xeon).", "r²SCAN single point (8 atoms, 336 k-points): 65 s on 4 vCPUs (AMD EPYC).", "Together these used 19 vCPU-minutes."]}}